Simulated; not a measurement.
{"formula": "N2H9InP2O8", "space_group": "Fdd2", "property": "piezoelectric response", "method": {"name": "r²SCAN, from the Berry phases and stresses of strained cells, the Born charges and the vibrations at Γ, at 0 K", "program": "dft", "known_error": "In our tests of r²SCAN on three crystals like wurtzite, d₃₃ was 2 to 20% from the measured one, and a soft crystal's coefficients, or those whose electrons' and atoms' parts largely cancel, can be much further off."}, "notes": ["The remaining notes are on the crystal's structure and ground state.", "The gap in r²SCAN is typically 20 to 30% too narrow, by our tests."], "values": {"largest_longitudinal_e_C_per_m2": null, "largest_longitudinal_d_pC_per_N": null, "largest_shear_d_pC_per_N": null, "size_of_hydrostatic_d_pC_per_N": null, "largest_longitudinal_g_mV_m_per_N": null, "largest_thickness_coupling_k2_percent": null, "largest_shear_thickness_coupling_k2_percent": null, "largest_clamped_film_e31f_C_per_m2": null, "largest_harvesting_figure_GPa": null, "e_C_per_m2": null, "d_pC_per_N": null}, "structure": {"cell": {"a": 9.055, "b": 17.662, "c": 9.842}, "sites": [["N", "16b", 0.0759, 0.101, 0], ["H", "8a", 0, 0, 0.7196], ["H", "16b", 0.0233, 0.3743, 0.5242], ["H", "16b", 0.0739, 0.0763, 0.905], ["H", "16b", 0.1606, 0.1395, -0.0059], ["H", "16b", 0.1474, 0.3107, 0.3232], ["In", "8a", 0, 0, 0.3567], ["P", "16b", 0.0339, 0.2989, 0.8758], ["O", "16b", 0.019, 0.1218, 0.3393], ["O", "16b", 0.0775, 0.2522, 0.751], ["O", "16b", 0.0806, 0.0538, 0.7248], ["O", "16b", 0.0905, 0.247, 0.4444]], "relaxed_in": "r²SCAN", "starting_structure": "a calculated one from the Materials Project"}, "ground_state": {"method": "r²SCAN", "program": "dft", "energy_above_hull_meV_per_atom": 0, "magnetic_order": "none"}, "notes_on_the_results": {"notes": ["No reliable coefficients were found. A vibration at Γ is imaginary, at 488i cm⁻¹, so in r²SCAN the crystal would distort, unless zero-point motion or heat holds it. The response to a strain is given only at a minimum. That vibration's kinetic energy is 61% H, 23% P and 10% O. Moving the atoms along the vibration at 488i cm⁻¹ would lower the space group to Cc."]}, "run_times": {"this_property": ["r²SCAN DFPT Γ-point phonons, permittivity and Born charges with their ground state (44 atoms, 32 k-points, further k-points of its own for the field's response): 1.9 min on 16 vCPUs (Intel Xeon)."]}}